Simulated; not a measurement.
{"material": "amorphous SiO₂/largely crystalline HfO₂ with an oxide layer of 50% Ge and 50% Y", "family": "dipole layers between amorphous silica and largely crystalline hafnia", "design": {"dopant": "Y", "codopant": "Ge", "share": 50}, "added_cations_1e14_per_cm2": {"Ge": 3.63, "Y": 3.63}, "method": "Learned potentials made this structure. NEP89 quenched the two films, and PET-MAD relaxed them, and then, with every mass set to 25 u, melted the middle of the stack at 5000 K, held it at 3200 K for 4.5 ps, cooled it to 1400 K in 9 ps and then to 100 K, and relaxed it. r²SCAN at 500 eV (PAW, Γ point, dipole correction) then relaxed it for up to 12 steps, towards 0.12 eV/Å. Atoms tagged 0 stayed where the potentials put them, and those tagged 2 moved as one body. The undoped stacks' and crystalline oxides' values were calculated beforehand in the DFT code, with the same PAW files. A threshold shift is the vacuum step of a blank, which is the same stack with a layer of HfO₂, less this stack's.", "check_against_measurements": "This method missed its check: for six elements, differences between mean shifts were 0.32 V off, where 0.25 was allowed and predicting no change gives 0.44. That supports a large change's direction, and not its size. The other quantities are unchecked. No measured shift was compared for Ge. Measured with Y alone, in other stacks: −0.14 V for 0.1 nm of its oxide, and −0.22 V for 0.7 nm (Zheng et al., IEEE Transactions on Electron Devices, 2022).", "limits": "There is no silicon channel, gate metal or fixed charge, and the layer was put at the interface by hand. The potentials have no explicit long-range electrostatics. PET-MAD's energies favour large dipoles more than r²SCAN's do, so it probably exaggerates differences between layers. The slab's free faces can set its gap. The melt's height is fixed by an assumed volume for each oxide, which the added thickness mostly repeats.", "note": "This is one small glass. Its step scatters from glass to glass by 0.6 to 1.2 V, depending on the layer, so only the mean of many is a prediction. A state's shares are as the DFT code divides it among the atoms, and another division would give other shares.", "zero_of_the_shifts": "The blank only adds HfO₂ to HfO₂, which should shift nothing, yet its vacuum step lies 0.26 ± 0.05 V from that of the stack with no layer, for an unknown cause. So the zero of these shifts is unsure by about that much, and those from the blank were mostly more negative than the measured ones. This layer's mean shift is negative from the blank and positive from the stack with no layer, so the calculation doesn't show which way it moves a threshold.", "threshold_shift_of_all_cells_V": {"mean": -0.162, "standard_error": 0.073, "cells": 127, "mean_from_the_stack_with_no_layer": 0.098}, "r2SCAN": {"vacuum_step_hafnia_less_silica_eV": -2.052, "slab_gap_eV": 3.63, "highest_filled_state_shares": {"O": 0.96, "Si": 0.03, "Hf": 0.0, "Ge": 0.0, "Y": 0.01}, "lowest_empty_state_shares": {"O": 0.39, "Si": 0.0, "Hf": 0.6, "Ge": 0.0, "Y": 0.0}, "threshold_shift_V": 0.624, "largest_force_left_eV_per_angstrom": 0.084, "dopants": {"Ge": {"effective_coordination_number": 4.08, "oxygen_bond_angstrom": 1.765, "share_of_its_oxygens_on_Si": 0.33, "share_of_its_oxygens_on_Hf": 0.4}, "Y": {"effective_coordination_number": 4.66, "oxygen_bond_angstrom": 2.209, "share_of_its_oxygens_on_Si": 0.32, "share_of_its_oxygens_on_Hf": 0.47}}, "Si_O_Si_bridges": 42, "oxygens_on_one_Si": 12, "O_O_bonds": 0}, "structure_from_the_learned_potentials": {"cell_angstrom": [10.5, 10.5, 29.0], "elements": "O Si Si Si O O O Si O O O Si Si O Si O Si Si Si O Si O O Si O O O Si Si O O O O O Si O O Si O O Si O O O O Si O O Si O O O O Si O Si O O O Si Si O O Si O O O O O O O O O O O O O O O Hf O O O Hf O O O Hf O O Hf O Hf O O O O Hf O O O Hf O O Hf O O Hf Hf Hf O O O Hf O Hf O O O O O Hf Hf Hf Hf O O O Hf Hf O O Hf O O O Hf Hf Hf O Hf O O O Ge Y O Ge O O O O O Ge Y Ge O O Y O O O Y O O O", "tags": "0011110000011011100100011010011000111010011111001101010011111000110111101221211111121212122121112112222112212112212122121212211112221222112122211111111111111111111111", "positions_angstrom": [[3.377, 3.662, 5.899], [4.443, 4.417, 6.883], [6.834, 8.024, 9.55], [5.441, 9.981, 14.306], [10.4, 3.438, 11.704], [1.687, 6.864, 12.726], [4.053, 10.207, 8.348], [3.452, 9.07, 7.345], [10.32, 10.194, 5.713], [0.429, 7.787, 6.996], [9.6, 4.135, 7.21], [5.148, 8.601, 11.802], [5.091, 10.383, 9.541], [0.727, 4.237, 5.255], [4.819, 4.768, 14.603], [0.764, 1.542, 9.908], [0.623, 7.971, 13.315], [1.226, 7.245, 8.344], [0.24, 4.218, 8.329], [3.688, 5.288, 13.541], [5.361, 7.169, 6.827], [0.87, 9.965, 8.168], [9.397, 2.346, 5.222], [9.878, 7.54, 10.633], [9.262, 0.01, 9.79], [4.699, 8.564, 6.441], [6.97, 3.335, 8.992], [9.644, 3.925, 5.624], [10.428, 0.563, 8.843], [10.413, 7.413, 14.699], [7.128, 2.012, 11.346], [4.219, 6.012, 6.76], [7.773, 5.666, 7.855], [6.551, 6.678, 5.835], [1.21, 2.578, 11.089], [9.022, 5.28, 12.993], [9.604, 4.0, 9.455], [0.819, 9.331, 6.667], [4.975, 3.634, 10.808], [2.749, 7.837, 8.182], [1.814, 3.294, 6.102], [8.423, 7.762, 9.86], [2.039, 1.985, 12.309], [6.081, 9.507, 12.822], [6.32, 4.983, 14.012], [3.199, 6.338, 12.375], [6.019, 4.172, 6.49], [0.948, 5.666, 8.44], [6.155, 2.636, 10.253], [6.568, 9.645, 9.394], [9.992, 1.498, 7.589], [10.225, 6.006, 10.929], [1.41, 1.772, 5.692], [3.68, 4.253, 10.039], [2.364, 9.515, 6.217], [7.235, 5.285, 6.345], [4.114, 7.67, 12.576], [2.21, 3.608, 10.264], [0.598, 7.938, 9.666], [8.02, 4.541, 9.126], [9.4, 4.738, 11.491], [4.112, 3.984, 8.408], [5.928, 7.349, 8.355], [10.37, 1.303, 6.008], [6.126, 7.632, 10.956], [9.27, 0.809, 13.404], [1.483, 3.366, 7.7], [5.305, 1.444, 9.568], [4.423, 9.687, 10.847], [7.91, 4.958, 10.711], [3.447, 5.709, 10.869], [8.346, 4.826, 5.229], [1.676, 3.855, 19.979], [3.412, 5.229, 21.961], [10.411, 10.478, 21.958], [8.616, 1.367, 19.94], [6.911, 7.756, 21.77], [6.384, 6.775, 17.946], [3.32, 3.97, 18.054], [3.497, 7.919, 19.625], [3.422, 6.53, 18.098], [6.718, 4.006, 17.779], [5.116, 9.082, 20.153], [10.412, 3.755, 23.346], [1.896, 9.079, 19.432], [8.66, 2.461, 23.718], [8.601, 3.912, 19.684], [1.662, 1.091, 22.24], [0.612, 2.506, 14.932], [5.161, 7.713, 23.726], [3.412, 3.753, 23.343], [2.38, 0.549, 16.073], [5.163, 1.09, 22.24], [8.444, 5.684, 15.844], [1.65, 6.579, 20.06], [3.826, 10.285, 14.146], [3.41, 2.502, 21.757], [8.675, 0.204, 17.861], [5.222, 1.337, 20.177], [1.665, 4.901, 23.777], [3.412, 10.475, 21.954], [8.662, 6.347, 22.258], [1.661, 2.461, 23.711], [1.11, 9.16, 16.626], [1.741, 5.184, 18.506], [8.662, 10.158, 23.774], [10.412, 5.231, 21.965], [6.759, 7.823, 19.655], [10.411, 9.01, 23.353], [1.589, 0.178, 18.096], [0.028, 1.446, 18.006], [5.162, 2.46, 23.712], [10.404, 2.506, 21.759], [4.669, 7.583, 16.435], [5.162, 4.9, 23.776], [0.054, 7.959, 19.642], [10.403, 7.758, 21.771], [8.659, 7.714, 23.732], [6.697, 1.379, 17.974], [6.91, 2.504, 21.758], [4.805, 5.564, 16.054], [8.661, 1.094, 22.243], [6.969, 2.741, 19.595], [5.164, 6.342, 22.254], [6.913, 3.753, 23.346], [10.048, 9.654, 18.936], [3.493, 1.066, 18.327], [7.141, 9.498, 18.667], [5.282, 10.499, 18.683], [3.412, 9.009, 23.349], [6.914, 5.229, 21.962], [1.663, 10.156, 23.771], [10.364, 2.742, 19.574], [5.161, 10.156, 23.772], [1.659, 7.714, 23.724], [8.664, 4.902, 23.778], [5.077, 5.129, 18.335], [3.374, 2.6, 19.665], [6.912, 9.008, 23.352], [1.619, 1.336, 20.055], [1.662, 6.344, 22.254], [6.913, 10.476, 21.958], [3.409, 7.754, 21.769], [8.665, 6.963, 19.892], [8.059, 4.931, 14.359], [2.624, 2.004, 14.329], [1.316, 9.375, 13.762], [2.405, 9.514, 15.158], [4.194, 8.974, 17.845], [5.732, 8.745, 15.313], [3.054, 7.906, 15.43], [8.221, 3.18, 14.597], [8.849, 9.065, 16.615], [9.535, 1.89, 14.713], [8.247, 0.259, 11.669], [10.235, 8.101, 16.311], [0.054, 4.262, 18.057], [8.651, 1.345, 16.188], [6.601, 2.43, 15.942], [5.134, 6.471, 20.105], [10.011, 8.315, 12.098], [0.011, 6.958, 17.755], [8.611, 5.407, 17.934], [6.17, 0.785, 14.788], [4.524, 3.214, 14.956], [5.16, 3.793, 19.838]]}, "structure_after_r2SCAN": {"cell_angstrom": [10.5, 10.5, 29.0], "elements": "O Si Si Si O O O Si O O O Si Si O Si O Si Si Si O Si O O Si O O O Si Si O O O O O Si O O Si O O Si O O O O Si O O Si O O O O Si O Si O O O Si Si O O Si O O O O O O O O O O O O O O O Hf O O O Hf O O O Hf O O Hf O Hf O O O O Hf O O O Hf O O Hf O O Hf Hf Hf O O O Hf O Hf O O O O O Hf Hf Hf Hf O O O Hf Hf O O Hf O O O Hf Hf Hf O Hf O O O Ge Y O Ge O O O O O Ge Y Ge O O Y O O O Y O O O", "tags": "0011110000011011100100011010011000111010011111001101010011111000110111101221211111121212122121112112222112212112212122121212211112221222112122211111111111111111111111", "positions_angstrom": [[3.377, 3.662, 5.899], [4.443, 4.417, 6.883], [6.824, 7.993, 9.54], [5.391, 9.775, 14.209], [10.432, 3.408, 11.663], [1.638, 6.743, 12.534], [4.053, 10.207, 8.348], [3.452, 9.07, 7.345], [10.32, 10.194, 5.713], [0.429, 7.787, 6.996], [9.6, 4.135, 7.21], [5.107, 8.449, 11.732], [5.044, 10.33, 9.584], [0.727, 4.237, 5.255], [4.743, 4.542, 14.343], [0.769, 1.525, 9.875], [0.564, 7.808, 13.156], [1.226, 7.245, 8.344], [0.24, 4.218, 8.329], [3.587, 5.087, 13.335], [5.361, 7.169, 6.827], [0.87, 9.965, 8.168], [9.397, 2.346, 5.222], [9.84, 7.489, 10.548], [9.243, -0.005, 9.751], [4.699, 8.564, 6.441], [6.96, 3.256, 8.955], [9.644, 3.925, 5.624], [10.428, 0.563, 8.843], [10.385, 7.152, 14.499], [7.183, 2.026, 11.349], [4.219, 6.012, 6.76], [7.773, 5.666, 7.855], [6.551, 6.678, 5.835], [1.22, 2.519, 11.071], [9.01, 5.211, 12.877], [9.589, 3.951, 9.445], [0.819, 9.331, 6.667], [5.014, 3.649, 10.796], [2.749, 7.837, 8.182], [1.814, 3.294, 6.102], [8.412, 7.744, 9.776], [1.996, 1.832, 12.27], [6.04, 9.358, 12.734], [6.242, 4.794, 13.769], [3.151, 6.23, 12.24], [6.019, 4.172, 6.49], [0.948, 5.666, 8.44], [6.169, 2.611, 10.27], [6.541, 9.62, 9.476], [9.992, 1.498, 7.589], [10.192, 5.956, 10.814], [1.41, 1.772, 5.692], [3.701, 4.212, 10.011], [2.364, 9.515, 6.217], [7.235, 5.285, 6.345], [4.101, 7.512, 12.532], [2.265, 3.528, 10.294], [0.591, 7.941, 9.656], [7.992, 4.487, 9.077], [9.397, 4.668, 11.373], [4.112, 3.984, 8.408], [5.928, 7.349, 8.355], [10.37, 1.303, 6.008], [6.12, 7.505, 10.912], [9.325, 0.751, 13.289], [1.483, 3.366, 7.7], [5.263, 1.386, 9.721], [4.336, 9.528, 10.806], [7.875, 4.914, 10.649], [3.433, 5.7, 10.715], [8.346, 4.826, 5.229], [1.537, 3.535, 19.674], [3.265, 4.886, 21.664], [10.264, 10.134, 21.661], [8.468, 1.044, 19.649], [6.764, 7.413, 21.474], [6.211, 6.506, 17.682], [3.187, 3.655, 17.758], [3.347, 7.604, 19.341], [3.27, 6.224, 17.812], [6.599, 3.748, 17.553], [4.977, 8.77, 19.86], [10.265, 3.412, 23.05], [1.739, 8.756, 19.23], [8.513, 2.118, 23.421], [8.463, 3.589, 19.441], [1.514, 0.748, 21.943], [0.584, 2.471, 14.892], [5.014, 7.37, 23.429], [3.265, 3.41, 23.046], [2.198, 0.293, 15.898], [5.016, 0.747, 21.944], [8.269, 5.625, 15.65], [1.5, 6.238, 19.764], [3.782, 10.077, 14.069], [3.263, 2.159, 21.46], [8.536, -0.065, 17.577], [5.1, 1.014, 19.89], [1.518, 4.558, 23.48], [3.264, 10.132, 21.658], [8.514, 6.004, 21.961], [1.514, 2.118, 23.414], [1.067, 8.801, 16.452], [1.59, 4.86, 18.198], [8.515, 9.814, 23.477], [10.265, 4.888, 21.668], [6.617, 7.534, 19.368], [10.264, 8.667, 23.056], [1.454, -0.145, 17.878], [-0.084, 1.129, 17.755], [5.015, 2.116, 23.416], [10.257, 2.163, 21.462], [4.576, 7.308, 16.202], [5.015, 4.557, 23.479], [-0.082, 7.653, 19.369], [10.256, 7.414, 21.475], [8.512, 7.371, 23.436], [6.548, 1.101, 17.69], [6.763, 2.161, 21.461], [4.705, 5.291, 15.812], [8.514, 0.751, 21.946], [6.823, 2.429, 19.317], [5.017, 5.999, 21.957], [6.766, 3.41, 23.049], [9.886, 9.336, 18.663], [3.361, 0.754, 18.086], [7.009, 9.194, 18.368], [5.152, 10.193, 18.389], [3.265, 8.666, 23.053], [6.767, 4.886, 21.666], [1.516, 9.813, 23.474], [10.22, 2.433, 19.292], [5.014, 9.813, 23.475], [1.512, 7.371, 23.428], [8.516, 4.559, 23.481], [4.924, 4.829, 18.071], [3.238, 2.294, 19.377], [6.765, 8.665, 23.055], [1.482, 1.016, 19.792], [1.515, 6.0, 21.958], [6.766, 10.133, 21.661], [3.262, 7.411, 21.472], [8.51, 6.64, 19.612], [7.975, 4.827, 14.166], [2.548, 1.822, 14.265], [1.245, 9.206, 13.609], [2.342, 9.268, 14.982], [4.003, 8.684, 17.588], [5.687, 8.531, 15.202], [3.001, 7.647, 15.154], [8.201, 3.093, 14.455], [8.799, 8.89, 16.275], [9.528, 1.827, 14.606], [8.227, 0.205, 11.609], [10.139, 7.833, 16.085], [-0.11, 3.955, 17.786], [8.57, 1.228, 16.012], [6.538, 2.278, 15.699], [4.986, 6.153, 19.822], [9.92, 8.222, 12.02], [-0.149, 6.666, 17.504], [8.478, 5.122, 17.704], [6.131, 0.569, 14.683], [4.481, 2.986, 14.699], [5.005, 3.476, 19.564]]}, "run_times": ["melt and quench of 2 cells with the learned potential PET-MAD, 64 runs (166 atoms): 2,985 to 5,822 s each on 4 vCPUs (AMD EPYC, Intel Xeon).", "r²SCAN relaxation, 128 runs (166 atoms): 103 to 894 s each on 16 vCPUs (AMD EPYC, Intel Xeon).", "HSE06 single point, 4 runs (166 atoms): 470 to 863 s each on 16 vCPUs (AMD EPYC, Intel Xeon)."]}